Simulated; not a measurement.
{"formula": "NiFeSe2", "space_group": "P-4m2", "property": "Bader charges", "method": {"name": "r²SCAN+rVV10, with Bader's analysis of the density", "program": "our DFT code", "known_error": "In our tests on over 100 crystals, our DFT code's and VASP's mean charges of an element differed by 0.01 e in the median, and by about 0.3 e at most, in perchlorates, where our DFT code's match a calculation with all the electrons."}, "notes": ["A Bader charge is not an oxidation state: in a salt it's usually smaller, and in an alloy it also counts how the atoms share the space.", "Our own script averages the atoms' charges, and gives any maximum of the density on a bond between two like atoms of a non-metal or metalloid to those atoms.", "Electrons between the atoms, as in an electride, count as an atom's unless the density has a maximum there.", "The remaining notes are on the crystal's structure and ground state.", "Without a U, r²SCAN+rVV10 can turn an insulating sulfide or selenide with moments into a metal, as r²SCAN did GaV₄S₈ in our tests, though most such metals had no gap in HSE06 either.", "r²SCAN+rVV10 can give a metal moments that are too large, or that the real one lacks, and can choose the wrong order."], "caution": "The crystal's structure or ground state is in some doubt; see the notes after the results.", "values": {"mean_charges_e": {"Ni": 0.26, "Fe": 0.85, "Se": -0.56}, "mean_basin_volumes_Å3": {"Ni": 12.8, "Fe": 11.5, "Se": 26.3}}, "structure": {"cell": {"a": 3.73, "c": 5.526}, "sites": [["Ni", "1a", 0, 0, 0], ["Fe", "1b", 0.5, 0.5, 0], ["Se", "2g", 0, 0.5, 0.2671]], "relaxed_in": "r²SCAN+rVV10", "starting_structure": "a calculated one from the Alexandria database"}, "ground_state": {"method": "r²SCAN+rVV10", "program": "our DFT code", "energy_above_hull_meV_per_atom": 31, "magnetic_order": "antiferromagnetic"}, "notes_on_the_results": {"notes": ["The remaining notes are on the crystal's structure and ground state.", "The crystal's relaxation began in space group Pm with 4 atoms in the primitive cell, and ended within 0.03 Å of the higher symmetry of space group P-4m2.", "In its magnetic order, a distortion shifts atoms by up to 0.02 Å, which is averaged out in the structure that is given."]}, "run_times": {"this_property": ["Our DFT code, r²SCAN+rVV10 single point with Bader charges (16 atoms, 864 k-points, spin-polarised): 3.0 min on 16 vCPUs (AMD EPYC)."]}}